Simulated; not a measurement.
{"formula": "Nb3C2", "space_group": "R-3c", "property": "relaxed structure and formation energy", "method": {"name": "r²SCAN", "program": "dft", "known_error": "On alloys and other crystals with few anions or none in our tests, it missed measured formation enthalpies by 0.05 eV per atom and volumes by 1.5% on average. Its competing phases and elements may have used any of our builds. Put on one zero, their energies agreed within 0.13 meV per atom in nine of ten, but about one magnetic run in fifty ended in another state."}, "notes": ["A learned potential took the relaxation's first steps, and DFT finished it. No distortion of lower symmetry was looked for, except any that an order of spins or orbitals brings, so the crystal may be unstable against one.", "The hull is built from a list of measured and predicted phases of these elements, in the same method. Most of those were relaxed by a learned potential and then loosely by DFT, which in a few left the potential's cell as it was.", "In our tests the cohesive energies of 22 transition metals missed by 0.4 eV per atom on average, and a compound carries its elements' errors in proportion.", "The states at the Fermi level are averaged over about 0.1 eV.", "The formation energy is relative to bcc Nb and graphite."], "structure": {"cell": {"a": 5.474, "c": 15.044}, "sites": [["Nb", "18e", 0.3245, 0, 0.25], ["C", "12c", 0, 0, 0.159]], "relaxed_in": "r²SCAN", "before_relaxation": {"source": "a calculated one from the Alexandria database", "space_group": "R-3c", "cell": {"a": 5.502, "c": 15.125}, "sites": [["Nb", "18e", 0.3243, 0, 0.25], ["C", "12c", 0, 0, 0.1592]]}}, "values": {"formation_energy_eV_per_atom": -0.611, "energy_above_hull_meV_per_atom": 41, "cohesive_energy_eV_per_atom": 7.52, "band_gap_eV": 0.0, "states_at_fermi_level_per_eV_per_atom": 0.55, "unenhanced_sommerfeld_coefficient_mJ_per_K2_per_mol_of_atoms": 1.31, "density_g_per_cm3": 7.73, "volume_Å3_per_atom": 13.01, "magnetic_order": "none", "dimensions_of_bonding": 3, "is_polar": false, "nearest_neighbours_Å": {"Nb–C": 2.17}, "neighbours": {"Nb": "4 C (2 at 2.17 and 2 at 2.24 Å) and 12 Nb at 3.07 to 3.20 Å", "C": "6 Nb (3 at 2.17 and 3 at 2.24 Å)"}, "lowest_mixture_of_other_formulas": [{"formula": "Nb6C5", "space_group": "P3_112", "share_of_atoms": 0.55, "formation_energy_eV_per_atom": -0.702, "structure_is_by_analogy": true}, {"formula": "Nb2C", "space_group": "Pnma", "share_of_atoms": 0.45, "formation_energy_eV_per_atom": -0.591, "structure_is_from": "the Materials Project"}], "energy_above_that_mixture_meV_per_atom": 41}, "notes_on_the_results": {"notes": ["Through its 4 C, Nb shares edges with 4 Nb, and corners with 12 Nb (Nb–C–Nb 90 to 174°).", "Another structure of this formula, one from Alexandria in space group Fddd, lies 20 meV per atom below the crystal. That structure has a formation energy of −0.631 eV per atom and 13.1 Å³ per atom, and is listed with 20 atoms in its primitive cell. On its own mesh of k-points, that structure's gap is zero in r²SCAN.", "No lower state came from starting with parallel spins."]}, "run_times": {"relaxation_and_ground_state": ["The learned potential PET-MAD, first guess at the structure, which DFT may not use (10 atoms): 12 s on 4 vCPUs (AMD EPYC).", "r²SCAN single point, 5 runs (10 atoms): from 6 s (320 k-points, light settings) to 14 s (9×9×9 k-mesh) on 4 vCPUs (AMD EPYC), summing to 50 s.", "r²SCAN relaxation, 2 runs (10 atoms): 7 s (7×7×7 k-mesh, 5 steps) and 7 s (9×9×9 k-mesh, 4 steps) on 16 vCPUs (AMD EPYC).", "r²SCAN single point with band energies (10 atoms, 7×7×7 k-mesh, bands at 189 k-points): 7 s on 16 vCPUs (AMD EPYC).", "Together these used 9.7 vCPU-minutes."]}}